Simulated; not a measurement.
{"formula": "Sr2LaTaN4", "space_group": "Pmn2_1", "property": "Seebeck coefficient against doping and temperature", "of": {"carriers": "holes"}, "method": {"name": "Boltzmann equation at a constant relaxation time, on r²SCAN's bands with spin–orbit coupling", "program": "The DFT code and BoltzTraP2 26.3.1", "known_error": "In our only tests with gaps over 1 eV in r²SCAN, on three oxides and TiCoSb, whose gaps reach 2.2 eV, it fell short of all 14 measured coefficients, typically by a third."}, "notes": ["BoltzTraP2 interpolated the bands from 123 k-points that symmetry leaves distinct, and misses further points near the edges by about 2 meV.", "Each mass is that of one parabolic band with as many holes and the same conductivity or Seebeck coefficient.", "While one sign of carrier conducts, the coefficient depends on how the relaxation time changes with energy, and not on its length. The second set of values has scattering in proportion to the density of states, which in doped crystals missed measurements by more, nearly always falling short, and sometimes had the wrong sign.", "Doping only moves the Fermi level in the static crystal's bands, which is crude at 10²¹ per cm³. Phonon drag and polarons are left out, and whether the crystal can be so doped or so heated isn't calculated.", "The remaining notes are on the crystal's structure and ground state.", "The gap in r²SCAN is typically 20 to 30% too narrow, by our tests."], "caution": "Some of these results are doubtful; see the notes after them.", "values": {"net_doping_per_cm3": [1e+18, 1e+19, 1e+20, 1e+21], "seebeck_coefficient_microvolt_per_K": {"300 K": [641, 443, 245, 67], "600 K": [711, 513, 316, 132], "900 K": [763, 565, 367, 179]}, "seebeck_coefficient_with_scattering_by_density_of_states_microvolt_per_K": {"300 K": [618, 420, 224, 39], "600 K": [675, 476, 278, 81], "900 K": [713, 515, 317, 120]}, "seebeck_coefficient_by_axis_microvolt_per_K": {"a": {"300 K": [644, 446, 247, 64], "600 K": [705, 507, 309, 119], "900 K": [747, 549, 351, 158]}, "b": {"300 K": [672, 475, 284, 137], "600 K": [823, 624, 428, 245], "900 K": [870, 672, 473, 274]}, "c": {"300 K": [633, 434, 238, 67], "600 K": [712, 514, 317, 140], "900 K": [775, 577, 380, 197]}}, "conductivity_over_relaxation_time_1e18_per_ohm_m_s": {"300 K": [0.012, 0.12, 1.2, 10], "600 K": [0.01, 0.1, 1.0, 8.5], "900 K": [0.0081, 0.08, 0.79, 7.0]}, "conductivity_over_relaxation_time_by_axis_1e18_per_ohm_m_s": {"a": {"300 K": [0.024, 0.24, 2.4, 20], "600 K": [0.02, 0.2, 2.0, 16], "900 K": [0.015, 0.15, 1.5, 12]}, "b": {"300 K": [0.00068, 0.0068, 0.068, 0.93], "600 K": [0.001, 0.01, 0.1, 1.3], "900 K": [0.0014, 0.014, 0.14, 1.6]}, "c": {"300 K": [0.012, 0.12, 1.2, 9.2], "600 K": [0.0096, 0.096, 0.94, 8.0], "900 K": [0.0078, 0.078, 0.77, 6.9]}}, "fermi_level_below_the_valence_band_top_eV": {"300 K": [-0.14, -0.08, -0.01, 0.1], "600 K": [-0.32, -0.2, -0.08, 0.07], "900 K": [-0.53, -0.35, -0.17, 0.03]}, "conductivity_mass_in_electron_masses": {"300 K": [2.3, 2.3, 2.3, 2.8], "600 K": [2.8, 2.8, 2.8, 3.3], "900 K": [3.5, 3.5, 3.5, 4.0]}, "seebeck_mass_in_electron_masses": {"300 K": [3.1, 3.1, 3.0, 2.3], "600 K": [2.7, 2.7, 2.7, 2.6], "900 K": [2.7, 2.7, 2.7, 2.7]}, "highest_power_factor_over_relaxation_time_1e10_W_per_m_K2_s": {"300 K": 8.3, "600 K": 16, "900 K": 22}, "doping_at_that_power_factor_per_cm3": {"300 K": 2e+20, "600 K": 6e+20, "900 K": 1e+21}, "seebeck_coefficient_at_that_power_factor_microvolt_per_K": {"300 K": 171, "600 K": 170, "900 K": 179}, "gap_of_these_bands_eV": 2.14}, "structure": {"cell": {"a": 7.745, "b": 7.073, "c": 5.701}, "sites": [["Sr", "4b", 0.2449, 0.167, 0], ["La", "2a", 0, 0.3609, 0.4941], ["Ta", "2a", 0, 0.6735, 0.9721], ["N", "2a", 0, 0.405, 0.0621], ["N", "2a", 0, 0.6662, 0.6345], ["N", "4b", 0.2183, 0.8053, 0.0495]], "relaxed_in": "r²SCAN", "starting_structure": "a calculated one from the Alexandria database"}, "ground_state": {"method": "r²SCAN", "program": "dft", "energy_above_hull_meV_per_atom": 18, "magnetic_order": "none"}, "notes_on_the_results": {"notes": ["The bands have a gap of 2.14 eV, against a gap of 2.15 eV without spin–orbit coupling. r²SCAN puts empty f bands too low and filled ones too high, so these results would be unreliable if the narrow f bands of La lay near a band edge, which this calculation doesn't tell.", "Within 0.3 eV of their top, the valence bands have maxima at Γ (one valley), at a point near k = (0, 0.35, 0) (2 valleys, 0.19 eV lower), at the zone-boundary point k = (0, 0.5, 0.5) (one valley, 0.19 eV lower), at Γ (one valley, in one spin–orbit branch, 0.22 eV lower) and further off at other points. Here k is in the reciprocal axes of the conventional cell. Valleys with a barrier of under 15 meV between them count as one. Where the coupling parts the spins, a valley that is named for a point may lie beside it.", "The values without an axis are for grains of all orientations side by side. It can conduct under 5% as well along b as it does at best, so the coefficient there is of little use.", "The highest power factor is sought among the dopings of 10¹⁷ to 10²¹ per cm³ that give the coefficient the carriers' own sign, and leave the Fermi level within 0.5 eV of the gap. At 900 K it is still rising at one of those limits."]}, "run_times": {"this_property": ["r²SCAN+SOC single point with band energies, 3 runs (16 atoms, 36 k-points): from 33 s (bands at 92 k-points) to 59 s (bands at 30 k-points) on 16 vCPUs, summing to 2.3 min.", "BoltzTraP2, band interpolation and Boltzmann transport (16 atoms, 30 bands, 123 irreducible k-points): 9 s on 4 vCPUs (AMD EPYC).", "BoltzTraP2, band interpolation and search for valleys (16 atoms, 30 bands, 123 irreducible k-points): 3 s on 4 vCPUs (AMD EPYC).", "Together these used 37 vCPU-minutes."]}}